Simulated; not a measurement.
{"formula": "FeRuAl2", "space_group": "I4/mmm", "property": "plasma frequency and Fermi velocity", "method": {"name": "r²SCAN", "program": "The DFT code and BoltzTraP2 26.3.1", "known_error": "In our tests on 28 metals, its plasma frequencies missed the measured ones by 13% in the median and were mostly too high, most of all in the magnets Fe and FeSn, at 1.7 and 2.6 times the measured."}, "notes": ["BoltzTraP2 interpolated the bands from 450 irreducible k-points. The sums over the Fermi surface are at 300 K, without spin–orbit coupling. The plasma frequency is Drude's, unscreened. All electrons are taken to have one mean free path λ, which isn't calculated. Correlations that make electrons heavier are left out.", "These are the figures of the magnetic order that is given, and can change much with that order.", "The remaining notes are on the crystal's structure and ground state.", "r²SCAN puts the magnetic metals Cr, Fe and Co too low in energy beside many of their compounds, so one that has been made can seem unstable, most of all where that element is among its competing phases.", "r²SCAN can give a metal moments that are too large, or that the real one lacks, and can choose the wrong order."], "values": {"plasma_frequency_eV": 4.03, "rms_fermi_velocity_1e5_m_per_s": 3.46, "resistivity_times_mean_free_path_1e-16_ohm_m2": 12.1, "lowest_plasma_frequency_eV": 2.29, "highest_plasma_frequency_eV": 4.66, "resistivity_times_mean_free_path_along_best_axis_1e-16_ohm_m2": 9.08, "resistivity_times_mean_free_path_along_worst_axis_1e-16_ohm_m2": 35.0}, "structure": {"cell": {"a": 4.019, "c": 6.47}, "sites": [["Fe", "2a", 0, 0, 0], ["Ru", "2b", 0, 0, 0.5], ["Al", "4d", 0, 0.5, 0.25]], "relaxed_in": "r²SCAN", "starting_structure": "a calculated one from the Alexandria database"}, "ground_state": {"method": "r²SCAN", "program": "dft", "energy_above_hull_meV_per_atom": 109, "magnetic_order": "antiferromagnetic"}, "notes_on_the_results": {"notes": ["The plasma frequency is 4.66 eV in the ab plane and 2.29 along c, with a root mean square of 4.03. On their own k-mesh, these sums have 0.68 states per eV and atom at the Fermi level.", "The resistivity times λ is 9.08 × 10⁻¹⁶ Ω m² in the ab plane and 35.0 along c, with a harmonic mean of 12.1.", "The remaining notes are on the crystal's structure and ground state.", "The crystal's relaxation began in space group Fm-3m with 4 atoms in the primitive cell, and didn't keep that symmetry."]}, "run_times": {"this_property": ["r²SCAN single point with band energies, 5 runs (8 atoms, 810 k-points, spin-polarised): from 37 s (bands at 450 k-points) to 84 s (bands at 320 k-points) on 4 vCPUs (Intel Xeon), summing to 4.7 min.", "BoltzTraP2, band interpolation and Boltzmann transport, 3 runs (8 atoms, 14 bands): from 10 s (180 irreducible k-points) to 17 s (450 irreducible k-points) on 4 vCPUs, summing to 39 s.", "Together these used 21 vCPU-minutes."]}}